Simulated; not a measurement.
{"formula": "Y2IrPt3Ge4", "space_group": "P-4m2", "property": "Mössbauer parameters", "of": {"nucleus": "193Ir"}, "method": {"name": "r²SCAN", "program": "dft", "known_error": "These runs use's own PAW data, which differ from the ground state's."}, "notes": ["Spin–orbit coupling is left out, which can move the gradients at and beside Ir and Pt. In our tests it moved some heavy elements' by next to nothing, and Bi's in Bi₂Se₃ by over half."], "values": {"sites": {"Ir": {"isomer_shift_mm_per_s": -0.71, "quadrupole_splitting_mm_per_s": -1.92, "Vzz_1e21_V_per_m2": -12.4, "asymmetry": 0, "Vzz_axis": "along c"}}}, "structure": {"cell": {"a": 4.107, "c": 10.723}, "sites": [["Y", "2g", 0, 0.5, 0.2425], ["Ir", "1a", 0, 0, 0], ["Pt", "1b", 0.5, 0.5, 0], ["Pt", "2g", 0, 0.5, 0.6393], ["Ge", "1c", 0.5, 0.5, 0.5], ["Ge", "1d", 0, 0, 0.5], ["Ge", "2g", 0, 0.5, 0.8649]], "relaxed_in": "r²SCAN", "starting_structure": "a calculated one from the Alexandria database"}, "ground_state": {"method": "r²SCAN", "program": "dft", "energy_above_hull_meV_per_atom": 14, "magnetic_order": "none"}, "notes_on_the_results": {"notes": ["The parameters are for atoms at rest. Velocities are for the γ ray of 73 keV. The splitting has the sign of eQVzz, for the ground level's tabulated quadrupole moment Q of +751 mb (Stone, IAEA, INDC(NDS)-0833, 2021).", "By Löwdin's projections in the DFT code, Ir's d orbitals hold 8.09 electrons, and dxy + dx²−y² − (dxz + dyz)/2 − dz² is −0.13, with z along the axis of Vzz. These counts move charge from anions to cations, so they compare only between sites with like neighbours, and to about 0.03 electron. A positive imbalance makes Vzz more positive, but uneven p orbitals, which aren't counted, often outweigh it.", "The isomer shift is against Ir metal, from the density at the nucleus by a straight line that is fitted to the measured shifts of 7 sites. So few sites make the known error itself unsure, and five of them are complex ions, which we calculated in salts of our own choice."]}, "run_times": {"this_property": ["r²SCAN single point with electric field gradients (10 atoms, 2,250 k-points): 1.8 min on 4 vCPUs (Intel Xeon).", "r²SCAN single point with electric field gradients on a coarser k-mesh as a check (10 atoms, 968 k-points): 62 s on 4 vCPUs (Intel Xeon).", "r²SCAN single point (10 atoms, 486 k-points): 38 s on 4 vCPUs (AMD EPYC).", "Together these used 14 vCPU-minutes."]}}